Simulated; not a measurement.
{"formula": "CaPtCuAl5", "space_group": "Imm2", "property": "relaxed structure and formation energy", "method": {"name": "r²SCAN", "program": "dft", "known_error": "On alloys and other crystals with few anions or none in our tests, it missed measured formation enthalpies by 0.05 eV per atom and volumes by 1.5% on average. Its competing phases and elements may have used any of our builds. Put on one zero, their energies agreed within 0.13 meV per atom in nine of ten, but about one magnetic run in fifty ended in another state."}, "notes": ["A learned potential took the relaxation's first steps, and DFT finished it. No distortion of lower symmetry was looked for, except any that an order of spins or orbitals brings, so the crystal may be unstable against one.", "The values with spin–orbit coupling rest on a further run, with no atom moved. All the others leave it out.", "The hull is built from a list of measured and predicted phases of these elements, in the same method. Most of those were relaxed by a learned potential and then loosely by DFT, which in a few left the potential's cell as it was.", "In our tests the cohesive energies of 22 transition metals missed by 0.4 eV per atom on average, and a compound carries its elements' errors in proportion.", "The states at the Fermi level are averaged over about 0.1 eV.", "A label such as Al1 counts that element's sites, in the structure's order.", "The formation energy is relative to fcc Ca, fcc Pt, fcc Cu and fcc Al.", "Our list of phases has no other structure of this formula, so none was compared."], "structure": {"cell": {"a": 3.984, "b": 7.336, "c": 9.687}, "sites": [["Ca", "2a", 0, 0, 0], ["Pt", "2b", 0, 0.5, 0.242], ["Cu", "2b", 0, 0.5, 0.7487], ["Al", "2b", 0, 0.5, 0.9919], ["Al", "4d", 0, 0.186, 0.3447], ["Al", "4d", 0, 0.1903, 0.6527]], "relaxed_in": "r²SCAN", "before_relaxation": {"source": "a calculated one from the Open Quantum Materials Database", "space_group": "Imm2", "cell": {"a": 3.995, "b": 7.37, "c": 9.749}, "sites": [["Ca", "2a", 0, 0, 0], ["Pt", "2b", 0, 0.5, 0.2426], ["Cu", "2b", 0, 0.5, 0.748], ["Al", "2b", 0, 0.5, 0.9919], ["Al", "4d", 0, 0.1873, 0.3478], ["Al", "4d", 0, 0.1909, 0.651]]}}, "values": {"formation_energy_eV_per_atom": -0.596, "energy_above_hull_meV_per_atom": 40, "cohesive_energy_eV_per_atom": 4.3, "band_gap_eV": 0.0, "states_at_fermi_level_per_eV_per_atom": 0.24, "unenhanced_sommerfeld_coefficient_mJ_per_K2_per_mol_of_atoms": 0.58, "density_g_per_cm3": 5.09, "volume_Å3_per_atom": 17.69, "magnetic_order": "none", "formation_energy_with_spin_orbit_eV_per_atom": -0.592, "band_gap_with_spin_orbit_eV": 0.0, "states_at_fermi_level_with_spin_orbit_per_eV_per_atom": 0.25, "dimensions_of_bonding": 3, "is_polar": true, "nearest_neighbours_Å": {"Cu–Al": 2.36, "Pt–Al": 2.42, "Ca–Cu": 3.13}, "neighbours": {"Ca": "2 Cu at 3.13 Å, 2 Pt at 3.20 Å and 14 Al at 3.36 to 3.67 Å", "Pt": "7 Al (1 at 2.42, 2 at 2.51 and 4 at 2.58 Å) and 2 Ca at 3.20 Å", "Cu": "7 Al (1 at 2.36, 2 at 2.46 and 4 at 2.59 Å) and 2 Ca at 3.13 Å", "Al1": "1 Cu at 2.36 Å, 1 Pt at 2.42 Å (Cu–Al–Pt 180°), 8 Al (4 at 2.80 and 4 at 2.89 Å) and 2 Ca at 3.67 Å", "Al2": "1 Pt at 2.51 Å, 2 Cu at 2.59 Å, 6 Al at 2.73 to 2.98 Å and 3 Ca (2 at 3.40 and 1 at 3.61 Å)", "Al3": "1 Cu at 2.46 Å, 2 Pt at 2.58 Å, 6 Al at 2.79 to 2.98 Å and 3 Ca (2 at 3.36 and 1 at 3.64 Å)"}, "shortest_distances_of_other_pairs_Å": {"Ca–Ca": 3.98, "Pt–Pt": 3.98, "Cu–Cu": 3.98}, "lowest_mixture_of_other_formulas": [{"formula": "Ca2Pt3Al9", "space_group": "Cmcm", "share_of_atoms": 0.583, "formation_energy_eV_per_atom": -0.869}, {"formula": "CaCu2Al5", "space_group": "Immm", "share_of_atoms": 0.194, "formation_energy_eV_per_atom": -0.323, "structure_is_from": "Alexandria"}, {"formula": "CaCu4Al8", "space_group": "I4/mmm", "share_of_atoms": 0.181, "formation_energy_eV_per_atom": -0.288, "structure_is_from": "the Materials Project"}, {"formula": "CaCu6Al5", "space_group": "Fddd", "share_of_atoms": 0.042, "formation_energy_eV_per_atom": -0.342, "structure_is_by_analogy": true}], "energy_above_that_mixture_meV_per_atom": 40}, "notes_on_the_results": {"notes": ["No moments survive from a start with parallel spins."]}, "run_times": {"relaxation_and_ground_state": ["The learned potential PET-MAD, first guess at the structure, which DFT may not use (8 atoms): 11 s on 4 vCPUs (AMD EPYC).", "r²SCAN single point, 4 runs (8 atoms): from 10 s (288 k-points, light settings) to 21 s (640 k-points) on 4 vCPUs (AMD EPYC), summing to 61 s.", "r²SCAN relaxation (8 atoms, 288 k-points, 5 steps): 10 s on 16 vCPUs (AMD EPYC).", "r²SCAN single point with band energies (8 atoms, 320 k-points, bands at 286 k-points): 19 s on 16 vCPUs (AMD EPYC).", "r²SCAN single point with density of states (8 atoms, 135 k-points, 1,080-point k-mesh for the density of states): 26 s on 4 vCPUs (AMD EPYC).", "r²SCAN+SOC single point with density of states (8 atoms, 135 k-points, 1,080-point k-mesh for the density of states): 24 s on 16 vCPUs (AMD EPYC).", "Together these used 21 vCPU-minutes."]}}